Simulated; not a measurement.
{"formula": "Ba3MgPa2O9", "space_group": "P-3m1", "property": "spin–orbit splittings at the band edges", "method": {"name": "r²SCAN with spin–orbit coupling", "program": "dft", "known_error": "In our tests on 11 semiconductors with no atom heavier than tellurium, r²SCAN's split-off energies were typically 5% under the measured ones (in Carrier and Wei, arXiv:cond-mat/0403409), while its gaps are usually too narrow, and its spin splittings have had only one test against measurement (Sakano et al., arXiv:1205.3005)."}, "notes": ["The bands, and so the gap, were made self-consistent with spin–orbit coupling, with no atom moved.", "The crystal has an inversion, which with time reversal keeps every level twofold, so no band's spins are split.", "The remaining notes are on the crystal's structure and ground state.", "Few compounds of Pa have been made, so a missing competing phase is likelier than usual.", "Where empty 5f levels set the gap, that in r²SCAN can be far narrower than a hybrid functional's, and we haven't tested it against measurement.", "With spin–orbit coupling a gap in r²SCAN is usually too narrow, so it needn't be nearer the real one than the gap without."], "values": {"r²SCAN_gap_without_the_coupling_eV": 3.51, "r²SCAN_gap_with_the_coupling_eV": 3.19, "valence_top_at": "A", "conduction_bottom_at": "A", "valence_spin_splitting_meV": 0, "valence_spin_splitting_coefficient_α_eV_Å": 0, "conduction_spin_splitting_meV": 0, "conduction_spin_splitting_coefficient_α_eV_Å": 0}, "structure": {"cell": {"a": 6.074, "c": 7.519}, "sites": [["Ba", "1a", 0, 0, 0], ["Ba", "2d", "1/3", "2/3", 0.3501], ["Mg", "1b", 0, 0, 0.5], ["Pa", "2d", "1/3", "2/3", 0.8198], ["O", "3e", 0.5, 0, 0], ["O", "6i", 0.1656, 0.8344, 0.6634]], "relaxed_in": "r²SCAN", "starting_structure": "a calculated one from the Alexandria database"}, "ground_state": {"method": "r²SCAN", "program": "dft", "energy_above_hull_meV_per_atom": 11, "magnetic_order": "none"}, "notes_on_the_results": {"notes": ["Without the coupling, the valence edge at K has three levels within 259 meV. With it, the second pair of levels there lies 334 meV lower than the first, and the third 405 meV lower. The closest fit to one threefold level has a split-off energy of 141 meV. That doesn't count as a value, since the fit misses one of the levels by 60 meV.", "Without the coupling, the conduction edge isn't a threefold level that lies clear of the other bands, so it gets no split-off energy."]}, "run_times": {"this_property": ["r²SCAN+SOC single point with band energies (15 atoms, 36 k-points, with a search for the band edges over many further k-points): 10 s on 16 vCPUs (AMD EPYC)."]}}